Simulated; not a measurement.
{"material": "amorphous Si oxynitride with 26% N", "nominal_atomic_percent": {"N": 16.61, "O": 47.28, "Si": 36.1}, "how_its_cells_were_made": "The learned potential PET-MAD-S 1.6 cooled 6 melts of about 98 atoms (starting temperature 3800 to 4400 K) at 85 to 97 K/ps, with its pressure corrected to DFT's, to 45% of their starting temperature, and then to 300 K in a few ps. VASP, in r²SCAN+rVV10 without spin, then relaxed each glass's atoms and volume at 0 K. Springs kept the hot anions from pairing. So fast a quench leaves more disorder than a real glass has, and the composition may really crystallise or unmix.", "cell": "Number 5 of 6. One cell's values scatter about the glass's.", "atoms_in_the_cell": {"N": 16, "O": 46, "Si": 35}, "structure": {"method": "A learned potential's quench, last relaxed in r²SCAN+rVV10 by our DFT code.", "cubic_cell_side_angstrom": 11.452, "positions_angstrom": {"N": [[7.48, 6.79, 0.49], [0.79, 9.78, 7.84], [3.2, 10.39, 7.12], [5.77, 4.98, 10.42], [7.6, 0.06, 5.78], [9.75, 1.49, 7.14], [0.04, 3.03, 5.39], [5.67, 3.18, 8.17], [8.44, 3.87, 7.96], [10.39, 7.13, 11.42], [4.68, 6.9, 0.99], [6.92, 3.76, 5.63], [10.48, 1.6, 2.97], [8.95, 6.58, 4.32], [11.2, 3.18, 8.19], [8.27, 6.35, 9.51]], "O": [[6.49, 2.35, 10.7], [0.29, 9.4, 0.38], [9.55, 10.33, 7.44], [10.19, 8.32, 8.9], [5.99, 10.34, 3.69], [1.0, 0.93, 6.66], [0.44, 4.61, 10.48], [1.57, 5.43, 8.35], [1.68, 4.08, 1.24], [4.48, 11.24, 1.83], [8.07, 9.09, 4.6], [1.87, 7.51, 1.13], [10.3, 11.38, 5.16], [9.24, 3.76, 3.92], [4.82, 5.42, 4.72], [11.03, 10.41, 2.8], [11.12, 5.73, 5.74], [3.93, 2.77, 10.06], [3.37, 3.86, 3.32], [1.49, 2.23, 10.79], [2.84, 7.67, 8.16], [2.15, 5.09, 5.24], [10.54, 8.17, 6.27], [9.33, 5.53, 1.93], [2.97, 6.49, 3.17], [1.15, 7.46, 10.09], [3.87, 8.86, 2.6], [0.21, 4.36, 3.43], [9.06, 8.17, 2.18], [10.8, 0.36, 0.62], [4.17, 4.3, 0.87], [1.79, 11.15, 1.61], [3.15, 1.95, 1.68], [7.05, 4.91, 3.22], [9.06, 2.07, 9.84], [10.45, 5.71, 8.76], [3.29, 5.96, 10.3], [3.32, 0.37, 11.03], [8.76, 6.35, 6.86], [6.07, 9.19, 1.25], [8.55, 1.85, 0.9], [6.69, 7.47, 2.98], [2.3, 0.92, 8.75], [8.24, 4.23, 11.12], [8.5, 11.18, 3.21], [10.81, 3.01, 0.72]], "Si": [[0.61, 4.62, 5.01], [7.35, 5.56, 10.74], [5.47, 3.28, 9.79], [3.17, 0.42, 1.18], [5.14, 9.91, 2.4], [6.9, 3.49, 7.22], [0.29, 4.6, 8.88], [2.26, 6.6, 9.26], [6.24, 7.57, 1.39], [6.21, 4.65, 4.55], [9.11, 6.93, 1.13], [3.09, 3.52, 1.77], [10.64, 9.19, 7.58], [2.81, 1.59, 10.09], [9.88, 6.78, 5.75], [8.83, 5.47, 8.17], [10.7, 3.04, 3.85], [8.05, 2.62, 11.01], [1.86, 11.35, 7.55], [2.35, 9.11, 7.64], [9.13, 0.06, 6.37], [9.54, 2.59, 8.39], [9.84, 7.06, 9.8], [0.27, 10.69, 1.36], [7.45, 10.64, 4.4], [0.76, 3.45, 0.09], [0.6, 7.85, 0.13], [10.05, 0.01, 3.58], [11.33, 2.09, 6.78], [10.12, 1.68, 1.29], [3.31, 5.25, 4.12], [4.47, 5.57, 11.35], [8.7, 5.15, 3.38], [3.32, 7.48, 1.94], [8.17, 7.91, 3.55]]}}, "density": {"method": "The volume that VASP's r²SCAN+rVV10 gave after the learned potential's quench.", "known_error": "It was 4% from the measured density (root mean square) in 45 oxide glasses and dense films.", "caution": "Some of these results are doubtful; see the notes after them.", "g_per_cm3": 2.15, "notes_on_the_results": {"caution": ["In this cell, 11% of the volume lies over 2.2 Å from any atom, where another cell of this glass has 3%. Such holes can put the density, the conductivity and the dielectric constants far under a dense film's."]}}, "thermal_conductivity": {"method": "Calculated by the harmonic theory of Allen and Feldman, in r²SCAN+rVV10 without spin, by our plane-wave PAW DFT code. That relaxed the cell's atoms again at its volume, to 0.003 eV/Å, and found its force constants by perturbation theory, at 500 eV and Γ. They were interpolated to 4×4×4 wavevectors, with the long-ranged forces of the Born charges. A mode's diffusivity sums its couplings to the others by the heat flux, and we gave that sum's delta function a Gaussian's standard deviation of 1.6 meV, which is four spacings of the lower half of the modes. The modes have Bose–Einstein statistics, and the structure is frozen at every temperature. Anharmonicity, the long free paths of sound waves, any electrons' heat and a film's interfaces are left out.", "known_error": "It usually reads low, and it failed its check on films. For about 55 bulk oxide glasses at room temperature, it gave a median 0.8 of the measured value, and 0.65 to 1.1 for eight in ten. About a quarter of those were measured as diffusivities, which we multiplied by our own heat capacities. For 19 oxide and nitride films the median was 0.8 too, but that range was 0.5 to 1.6, and it predicted the changes between one laboratory's films no better than assuming none. In–Zn and In–Ga–Zn oxides read 0.45 to 0.75, and no oxide of Hf or Zr could be checked. Other temperatures are nearly unchecked, and the cold values can be much lower still, as Si₃N₄'s was at 100 K.", "at_300_k_w_per_m_k": 0.857, "along_x_y_and_z_at_300_k_w_per_m_k": [0.841, 0.966, 0.765], "by_temperature_w_per_m_k": {"100 K": 0.395, "150 K": 0.569, "200 K": 0.695, "250 K": 0.787, "300 K": 0.857, "400 K": 0.955, "500 K": 1.02, "600 K": 1.06}}, "dielectric_response": {"method": "Perturbation theory in r²SCAN+rVV10 by our DFT code, on a shifted 2×2×2 mesh, with the ions' part from the harmonic modes at Γ. One soft mode can dominate that part in a cell.", "known_error": "These weren't themselves checked against measurements. In 356 oxide cells both constants were a median 2% above those of a method in VASP, whose static constant erred by about 25% against measured oxides. That one was 1.6 to 1.8 times too high for five of nine films with much La or Zr, and only 0.4 to 0.6 of the four highest measured constants, those of Nb₂O₅, SrTa₂O₆, LaLuO₃ and a bismuth borate.", "electronic_dielectric_constant": 2.36, "static_dielectric_constant": 4.12, "mean_born_charges_e": {"N": -1.9, "O": -1.68, "Si": 3.08}}, "run_times": ["r²SCAN+rVV10 relaxation, perturbation theory with a field and Allen–Feldman sums in our DFT code (97 atoms): 453 s on 16 vCPUs (AMD EPYC)."]}